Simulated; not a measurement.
{"formula": "C6H16Cl4MnN2", "space_group": "P2_1/m", "property": "refractive index and optical absorption", "method": {"name": "r²SCAN+rVV10 by independent particles, moved to HSE06's gap, without excitons, local fields, phonons or spin–orbit coupling", "program": "dft", "known_error": "We have no test on magnets, and in our tests on 54 other crystals with direct gaps over 1.2 eV, it missed the refractive index measured below the gap by 3% on average."}, "notes": ["In a magnet one shift for all transitions is crude, and those within an ion's own shell, which colour many such crystals, are missing.", "The onsets share the error of HSE06's gap. We have no test on such salts of divalent manganese, and in our tests on ten ionic halides without moments, to which it gave 4 to 6 eV, HSE06 was 1.1 to 2.6 eV narrower than the measured band gap.", "The remaining notes are on the crystal's structure and ground state.", "Without a U, the gap in r²SCAN+rVV10 of a compound with moments on an open d shell can be several times too narrow.", "r²SCAN+rVV10 can choose the wrong magnetic order, or give one to a crystal that really has none."], "structure": {"cell": {"a": 5.931, "b": 14.277, "c": 6.855, "beta": 90.11}, "sites": [["N", "4f", 0.0422, 0.081, 0.3762], ["H", "4f", 0.0317, 0.6339, 0.5425], ["H", "4f", 0.0017, 0.1596, 0.1183], ["H", "4f", 0.0487, 0.042, 0.7697], ["H", "4f", 0.2134, 0.07, 0.1093], ["H", "4f", 0.2657, 0.544, 0.7572], ["H", "4f", 0.2678, 0.1742, 0.2421], ["H", "4f", 0.3061, 0.5141, 0.3977], ["H", "4f", 0.3435, 0.0912, 0.5358], ["Mn", "2e", 0.5379, 0.25, 0.7397], ["C", "4f", 0.1319, 0.5092, 0.6754], ["C", "4f", 0.1376, 0.1251, 0.1972], ["C", "4f", 0.2249, 0.0364, 0.4946], ["Cl", "2e", 0.1369, 0.25, 0.7055], ["Cl", "2e", 0.6577, 0.25, 0.4077], ["Cl", "4f", 0.3796, 0.6095, 0.105]], "relaxed_in": "r²SCAN+rVV10", "starting_structure": "a measured one from the Crystallography Open Database"}, "values": {"refractive_index_at_long_wavelengths": 1.64, "electronic_permittivity": 2.69, "refractive_index_at_589_nm": 1.66, "refractive_index_at_589_nm_by_polarisation": {"at 38° from c": 1.65, "at 39° from a": 1.66, "along b": 1.66}, "birefringence_at_long_wavelengths": 0.016, "birefringence_at_589_nm": 0.017, "abbe_number": 60, "onset_of_direct_absorption_at_1_per_μm_eV": 6.0, "onset_above_band_gap_eV": 0.01, "onset_of_direct_absorption_at_10_per_μm_eV": 6.32, "direct_absorption_at_589_nm_per_μm": 0, "efficiency_of_an_ideal_solar_cell_0.5_μm_thick_by_direct_absorption_percent": 0.0}, "ground_state": {"method": "r²SCAN+rVV10", "program": "dft", "energy_above_hull_meV_per_atom": 104, "magnetic_order": "antiferromagnetic"}, "notes_on_the_results": {"notes": ["Every transition is moved up by 1.87 eV, which makes the least direct gap 6.00 eV, as in HSE06. That is also its band gap, to within 0.02 eV.", "The transition across r²SCAN+rVV10's least direct gap is weak: its Kane energy 2|p|²/m is 0.01 eV, as a mean over polarisations. Several states lie at each end, and the Kane energy is summed over those at one end. The first transition at that point whose mean Kane energy is 1 eV or more lies 1.54 eV higher.", "Some polarisation reaches 1 per μm at 6.00 eV, and at 6.26 eV all of them do, a spread of 0.26 eV. The first polarisation lies at 43° from c and the last at 37° from c, 5° apart. In between, the strongest absorption falls back to 0.62 per μm, at 6.09 eV.", "Up to 13 eV, the mean ε₂, smoothed by 0.1 eV, has peaks of 0.33 at 6.4 eV, 1.6 at 7.7 eV, 2.4 at 9.5 eV and 2.8 at 11.5 eV.", "The remaining notes are on the crystal's structure and ground state.", "Its volume ends 6% smaller than in the measured structure from which it began. The calculation leaves out thermal and zero-point expansion."]}, "run_times": {"this_property": ["HSE06 single point with band energies (116 atoms, 4 k-points, bands at 8 k-points, spin-polarised): 3.2 min on 32 vCPUs (Intel Xeon).", "r²SCAN+rVV10 single point with independent-particle optics (116 atoms, 32 k-points, 486 bands, k·p interpolation between the k-points, spin-polarised): 3.6 min on 16 vCPUs (AMD EPYC).", "r²SCAN+rVV10 single point with independent-particle optics (116 atoms, 32 k-points, 1 k-point for the optics, 194 empty bands, spin-polarised): 2.5 min on 16 vCPUs (AMD EPYC).", "Together these used 3.3 vCPU-hours."]}}